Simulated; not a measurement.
{"formula": "Sr2Ni2In", "space_group": "Immm", "property": "relaxed structure and formation energy", "method": {"name": "r²SCAN", "program": "dft", "known_error": "On alloys and other crystals with few anions or none in our tests, it missed measured formation enthalpies by 0.05 eV per atom and volumes by 1.5% on average. Its competing phases and elements may have used any of our builds. Put on one zero, their energies agreed within 0.13 meV per atom in nine of ten, but about one magnetic run in fifty ended in another state."}, "notes": ["A learned potential took the relaxation's first steps, and DFT finished it. No distortion of lower symmetry was looked for, except any that an order of spins or orbitals brings, so the crystal may be unstable against one.", "The hull is built from a list of measured and predicted phases of these elements, in the same method. Most of those were relaxed by a learned potential and then loosely by DFT, which in a few left the potential's cell as it was.", "In our tests the cohesive energies of 22 transition metals missed by 0.4 eV per atom on average, and a compound carries its elements' errors in proportion.", "The states at the Fermi level are averaged over about 0.1 eV.", "The formation energy is relative to fcc Sr (ferromagnetic in r²SCAN, unlike the real metal; the moments lower that metal by about 8 meV per Sr atom), ferromagnetic fcc Ni and tetragonal In."], "caution": "Some of these results are doubtful; see the notes after them.", "values": {"formation_energy_eV_per_atom": -0.143, "energy_above_hull_meV_per_atom": 114, "cohesive_energy_eV_per_atom": 3.2, "band_gap_eV": 0.0, "states_at_fermi_level_per_eV_per_atom": 0.68, "unenhanced_sommerfeld_coefficient_mJ_per_K2_per_mol_of_atoms": 1.61, "density_g_per_cm3": 5.7, "volume_Å3_per_atom": 23.72, "magnetic_order": "ferromagnetic", "kind_of_order_is_decided_in_this_method": false, "net_moment_μB_per_formula_unit": 0.16, "dimensions_of_bonding": 3, "is_polar": false, "nearest_neighbours_Å": {"Ni–Ni": 2.42, "Ni–In": 2.7, "Sr–Ni": 3.12}, "neighbours": {"Sr": "6 Ni (4 at 3.12 and 2 at 3.35 Å), 4 In (2 at 3.44 and 2 at 3.62 Å) and 4 Sr at 3.71 Å", "Ni": "1 Ni at 2.42 Å, 2 In at 2.70 Å and 6 Sr (4 at 3.12 and 2 at 3.35 Å) [1 more Ni at 3.29 Å]", "In": "4 Ni at 2.70 Å and 8 Sr (4 at 3.44 and 4 at 3.62 Å) [icosahedron]"}, "lowest_mixture_of_other_formulas": [{"formula": "Ni", "share_of_atoms": 0.4}, {"formula": "Sr28In11", "space_group": "Imm2", "share_of_atoms": 0.339, "formation_energy_eV_per_atom": -0.388, "structure_is_from": "the Materials Project"}, {"formula": "Sr3In2", "space_group": "C2/c", "share_of_atoms": 0.261, "formation_energy_eV_per_atom": -0.484, "structure_is_by_analogy": true}], "energy_above_that_mixture_meV_per_atom": 114}, "structure": {"cell": {"a": 4.287, "b": 5.713, "c": 9.687}, "sites": [["Sr", "4i", 0, 0, 0.3017], ["Ni", "4g", 0, 0.288, 0], ["In", "2b", 0, 0.5, 0.5]], "relaxed_in": "r²SCAN", "before_relaxation": {"source": "a calculated one from the Alexandria database", "space_group": "Immm", "cell": {"a": 4.334, "b": 5.765, "c": 9.699}, "sites": [["Sr", "4i", 0, 0, 0.3016], ["Ni", "4g", 0, 0.2854, 0], ["In", "2b", 0, 0.5, 0.5]]}}, "notes_on_the_results": {"notes": ["Another structure of this formula, one built by analogy with a form of Sr₂Pd₂In, in space group C2/c, lies 21 meV per atom below the crystal. That structure has a formation energy of −0.165 eV per atom and 23.7 Å³ per atom, and is listed with 10 atoms in its primitive cell. On its own mesh of k-points, that structure's gap is zero in r²SCAN.", "The magnetic order is undecided, since the lowest states are too close to rank with confidence. DFT often gives a metal weak moments that the real one lacks, so this one's may not be real."]}, "run_times": {"relaxation_and_ground_state": ["The learned potential PET-OMat, first guess at the structure, which DFT may not use (5 atoms): 10 s on 4 vCPUs (AMD EPYC).", "r²SCAN single point, 7 runs (5 atoms): from 9 s (256 k-points, light settings) to 50 s (800 k-points, spin-polarised) on 4 vCPUs (Intel Xeon), summing to 3.0 min.", "r²SCAN single point, 4 runs (10 atoms, 128 k-points, spin-polarised, light settings): 6 to 13 s each on 16 vCPUs, summing to 39 s.", "r²SCAN relaxation, 4 runs (5 atoms, 5 steps): from 14 s (800 k-points) to 22 s (320 k-points, spin-polarised) on 16 vCPUs, summing to 69 s.", "r²SCAN single point with band energies (5 atoms, 800 k-points, bands at 322 k-points, spin-polarised): 15 s on 16 vCPUs (Intel Xeon).", "Together these used 45 vCPU-minutes."]}}